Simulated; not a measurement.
{"reaction": "[Co(C₃H₂O₄)(H₂O)₄]⁺ + C₃H₂O₄²⁻ ⇌ [Co(C₃H₂O₄)₂(H₂O)₂]⁻ + 2 H₂O", "what": "Binding of C₃H₂O₄²⁻, to give Co(III) with 2 × malonate, at a net charge of −1", "ligand": {"name": "malonate", "as_a_neutral_molecule": "C₃H₄O₄", "SMILES_without_its_movable_protons,_and_with_its_donors_numbered": "[O-:1]C(=[O:2])CC([O-:3])=[O:4]"}, "about": "An equilibrium in water at 25 °C and infinite dilution, of the sort that decides what wet etches, cleans and polishes dissolve and keep in solution. A complex here has one central atom, and is given in its lowest form found, with whatever number of bound waters that has. Ions and ligands are crossed to fill series, so many of these species would really precipitate, polymerise or react further, or form too slowly to be seen, and none of that is considered.", "series": ["Binding of C₃H₂O₄²⁻, to give M(III) with 2 × malonate, at a net charge of −1", "Binding of L, with a charge of −2, to give Co(III) with 2 × L, at a net charge of −1", "Binding of C₃H₂O₄²⁻, to give Co(III) with n × malonate, at a net charge of +3 − 2n"], "method": {"solvent": "There are two models of the water, both inside a continuum. The fuller one gives each solute 12 explicit outer waters, beyond any that are bound to its centre. The other has no outer waters. The continuum has no hydrogen bonds, and hydrates small or highly charged ions too weakly, so without outer waters a reaction that neutralises charge is often too favourable by many powers of ten.", "structures": "The learned potential OrbMol-v2, with a cheap continuum and corrections from DFT, searched the number of bound waters, the donors, the protons' places, the shape and the conformation. The lowest forms were then relaxed in B3LYP-D4 by PySCF, in C-PCM water with SMD's radii, with def2-SVP on H to F, def2-TZVP on heavier atoms (less the main groups' f functions), and diffuse functions on N, chalcogens and halogens. They were ranked by their free energy in ωB97M-V, the main method, less 8 kJ/mol for each bound water, which is our estimate of its gain from outer waters. The lowest was given outer waters, as were any close second and any likely form with one or two more bound waters, which may last only among outer ones. The lowest of those was then taken, by that method and the potential's vibrations, or by DFT's own where those were in doubt. It's used in every method. The model with no outer waters uses the form from which that cluster was begun, which needn't be its own lowest. Except under its clusters, a species is described below as it is with no outer waters.", "outer_waters": "The learned potential searched about 250 arrangements of the outer waters on that form, and B3LYP-D4 relaxed the whole of the likeliest cluster in which the solute keeps its protons and ligands. Its vibrations are from one-sided differences of DFT's forces, less the potential's estimate of their anharmonic error. A solute X has the chemical potential of X(H₂O)₁₂, less that of (H₂O)₁₂ at a twelfth of the liquid's concentration. One minimum so stands for the liquid's many arrangements. Bound waters may come off as it relaxes, which leaves more than 12 outer ones, and those further ones are subtracted at water's own chemical potential. The solute's conformation isn't searched again among the waters, so it may keep an inner hydrogen bond that they would really open. A free ligand, or an ion with only water's ligands, usually has the mean of two or three independent searches. Any CCSD(T) value with outer waters is ωB97M-V's, plus what CCSD(T) changes in the reaction without them, in which each proton is for this counted as H₃O⁺ less H₂O. There is none if a species has another form among the waters.", "free_energies": "All methods share the terms for nuclear motion: a rigid rotor with B3LYP-D4's unscaled harmonic vibrations, from differences of its forces, with Grimme's free-rotor entropy for modes under about 100 cm⁻¹. Small imaginary wavenumbers, which waters' nearly free turns often give, count as real. The terms include the spin's multiplicity and the symmetry number, which for a complex and its clusters is that of its donors on the nearest ideal polyhedron, halved if it's chiral and its ligand isn't. A linear complex has the whole molecule's, if that is larger. Other forms, conformers and orbital degeneracy aren't counted. Solutes are at 1 mol/L, and water is the pure liquid.", "stand_ins": "So it searched again, with a closed-shell element standing in for the centre, for the forms of [Co(C₃H₂O₄)(H₂O)₄]⁺, and for the forms and outer waters of [Co(C₃H₂O₄)₂(H₂O)₂]⁻. DFT relaxed both results with the real element, and the second was taken if it was clearly lower or a new form.", "energies": "Final energies are single points by PySCF, in the def2-TZVPD basis with density fitting, in SMD's continuum of water at 25 °C, with SMD18's radii for Br and I and at least 2 Å for each metal. Elements past Kr have def2's scalar-relativistic core potentials, and there is no other relativity, no spin–orbit coupling and no counterpoise correction. The second continuum is C-PCM, with 1.2 times the van der Waals radii (1.32 Å for H, and at least 2.4 Å for metals) and no surface tensions. The values in a vacuum are on the same structures. There most ions with two or more negative charges don't bind their last electrons, which only the basis holds in.", "water": "With outer waters, a water molecule's chemical potential is the step from (H₂O)₁₂ to (H₂O)₁₃, by the means of about 16 searches of each. Without them, it's that of one molecule in the continuum, at 55.34 mol/L.", "properties": "Charges, spins and Wiberg's bond orders are of ωB97M-V's orbitals in SMD, in intrinsic atomic orbitals that are built on the free atoms' Hartree–Fock orbitals. The frontier levels are that calculation's too, where the lowest empty one is often a diffuse state, and the dipole is about the centre of mass.", "tests": "Of 464 species that were searched again with twice the starts, 13 came out over 14 kJ/mol lower with outer waters, which is 2.5 powers of ten in a constant, and 13 as much higher. The largest fall was 25 kJ/mol. Of 925 searches of outer waters on ions that had several, 1 ended over 25 kJ/mol above their middle one, or the lower of two. Such a stray is left out, but wouldn't be noticed in a complex with a ligand, which nearly always has only one. In 189 reactions with no outer waters, ωB97M-V/def2-QZVPPD was 2.9 kJ/mol from the main method on average (4.2% of their free energies' mean size). In 189 reactions with no outer waters, ωB97M-V by Psi4 was 0.9 kJ/mol from the main method on average (1.3% of their free energies' mean size).", "runs": "The runs below include those on rival forms, whose warnings needn't apply to the forms that are used."}, "doubts": ["Some of these results are doubtful; see the notes after them."], "results": [{"model": "with 12 outer waters", "equation": "[Co(C₃H₂O₄)(H₂O)₄]⁺ + C₃H₂O₄²⁻ ⇌ [Co(C₃H₂O₄)₂(H₂O)₂]⁻ + 2 H₂O", "known_error": "Against 553 binding constants that were measured, or follow from measured constants, ωB97M-V's values with 12 outer waters were 2.5 powers of ten off on average (50% of their mean size), with a mean error of +1.8. The other methods' average misses were: PBE0-D3(BJ) 3.3, r²SCAN-D4 2.9, CCSD(T) 2.5 (on 131). Between like-charged cases that differ only in the ion or the ligand, the 2741 changes were off by 67% of their measured mean size, and 92% of the 1754 of a power of ten or more had the right sign. Within one oxidation state, the 2708 changes were off by 67% of their measured mean size, and 92% of the 1736 of a power of ten or more had the right sign. The check of ωB97M-V, whose marks were 2 powers of ten, 50% and 85%, was missed. For the 172 with a ligand that we class, like this one, as binding by two donors, the mean error was +2.3, with a standard deviation of 1.8. For the 7 with this case's charges, the mean error was +0.3, with a standard deviation of 2.8. For the 2 with this ion, the mean error was +4.0. For the 6 with this ligand, the mean error was +1.2, with a standard deviation of 2.1.", "scatter": "Independent searches of one solute's outer waters scatter by about 6 kJ/mol, which here is a standard deviation of about 1.5 in the value.", "log₁₀ K of binding": {"ωB97M-V": 7.2, "PBE0-D3(BJ)": 7.7, "r²SCAN-D4": 7.4}, "agreement": "The 3 methods agree in sign, and span 0.5, or 7% of ωB97M-V's value. They share the structures and the model of the water, whose errors aren't in that spread."}, {"model": "with no outer waters", "equation": "[Co(C₃H₂O₄)(H₂O)₄]⁺ + C₃H₂O₄²⁻ ⇌ [Co(C₃H₂O₄)₂(H₂O)₂]⁻ + 2 H₂O", "known_error": "Against 553 binding constants that were measured, or follow from measured constants, ωB97M-V's values with no outer waters were 9.3 powers of ten off on average (185% of their mean size), with a mean error of +9.3. The other methods' average misses were: PBE0-D3(BJ) 10.0, r²SCAN-D4 10.1, LC-ωPBE-D3(BJ) 10.4, CCSD(T) 9.1 (on 188). Between like-charged cases that differ only in the ion or the ligand, the 2741 changes were off by 121% of their measured mean size, and 93% of the 1754 of a power of ten or more had the right sign. Within one oxidation state, the 2708 changes were off by 120% of their measured mean size, and 93% of the 1736 of a power of ten or more had the right sign. The check of ωB97M-V, whose marks were 2 powers of ten, 50% and 85%, was missed. For the 172 with a ligand that we class, like this one, as binding by two donors, the mean error was +9.8, with a standard deviation of 4.6. For the 7 with this case's charges, the mean error was +9.1, with a standard deviation of 3.3. For the 2 with this ion, the mean error was +27.5. For the 6 with this ligand, the mean error was +11.8, with a standard deviation of 3.9.", "log₁₀ K of binding": {"ωB97M-V": 21.9, "PBE0-D3(BJ)": 21.9, "r²SCAN-D4": 22.9, "LC-ωPBE-D3(BJ)": 22.3}, "agreement": "The 4 methods agree in sign, and span 1.0, or 5% of ωB97M-V's value. They share the structures and the model of the water, whose errors aren't in that spread.", "in_another_continuum": {"ωB97M-V in C-PCM": 30.4}}], "free_energy's_parts_kJ_per_mol": {"ωB97M-V energy in a vacuum": -1074.4, "ωB97M-V SMD solvation": 959.0, "B3LYP-D4 nuclear motion, with spin and symmetry": -9.8, "total with no outer waters": -125.2, "ωB97M-V change to the model with outer waters": 84.0, "total with 12 outer waters": -41.1}, "species": [{"species": "[Co(C₃H₂O₄)(H₂O)₄]⁺", "spin": "singlet", "spins_tried": ["singlet", "quintet"], "coordination_number": 6, "shape": "octahedral", "opposite_each_other": ["H₂O and H₂O", "H₂O and carboxyl O of C₃H₂O₄", "H₂O and carboxyl O of C₃H₂O₄"], "bonds_to_the_centre": [{"donor": "carboxyl O of C₃H₂O₄", "B3LYP-D4_lengths_Å": [1.854, 1.856], "ωB97M-V_bond_orders": [0.47, 0.47]}, {"donor": "H₂O", "B3LYP-D4_lengths_Å": [1.927, 1.93, 1.957, 1.957], "ωB97M-V_bond_orders": [0.34, 0.34, 0.28, 0.28]}], "ωB97M-V_charges_e": {"Co": 1.49, "C₃H₂O₄": -1.3, "H₂O, on average": 0.2}, "most_positive_proton": {"on": "O", "ωB97M-V_charge_e": 0.452, "B3LYP-D4_bond_length_Å": 0.974}, "ωB97M-V_levels_eV": {"highest filled": -10.302, "lowest empty": -0.77}, "ωB97M-V_dipole_D": 20.16, "ωB97M-V_SMD_solvation_energy_kJ_per_mol": -477.4, "B3LYP-D4_zero_point_energy_kJ_per_mol": 418.6, "symmetry_number": 2, "searched": {"relaxations by the learned potential": 660, "constitutions ranked by DFT": 61, "forms that DFT began to relax": 22}, "other_forms": [{"form": "[Co(C₃H₃O₄)(OH)(H₂O)₄]⁺", "spin": "quintet", "shape": "octahedral", "donors": {"carboxyl O of C₃H₃O₄": 1, "H₂O": 4, "OH": 1}, "the_ligands'_movable_protons_are_on": {"carboxyl O": 1}, "free_energy_above_it_with_no_outer_waters_kJ_per_mol": {"ωB97M-V": 50.2, "PBE0-D3(BJ)": 14.2, "r²SCAN-D4": 45.8, "LC-ωPBE-D3(BJ)": 50.9}}], "its_clusters_with_outer_waters": [{"hydrogen_bonds_given_to_the_outer_waters": 8, "hydrogen_bonds_taken_from_them": 4, "ωB97M-V_charge_on_them_e": 0.5, "B3LYP-D4_bonds_to_the_centre_Å": {"carboxyl O of C₃H₂O₄": [1.865, 1.868], "H₂O": [1.927, 1.93, 1.937, 1.954]}, "ωB97M-V_chemical_potential_less_that_with_no_outer_waters_kJ_per_mol": -68.5}]}, {"species": "C₃H₂O₄²⁻", "spin": "singlet", "ωB97M-V_most_negative_donor's_charge_e": -0.79, "ωB97M-V_levels_eV": {"highest filled": -9.178, "lowest empty": 1.145}, "ωB97M-V_dipole_D": 4.65, "ωB97M-V_SMD_solvation_energy_kJ_per_mol": -908.0, "B3LYP-D4_zero_point_energy_kJ_per_mol": 134.9, "symmetry_number": 1, "searched": {"relaxations by the learned potential": 176, "constitutions ranked by DFT": 1, "forms that DFT began to relax": 2}, "its_clusters_with_outer_waters": [{"hydrogen_bonds_given_to_the_outer_waters": 0, "hydrogen_bonds_taken_from_them": 9, "ωB97M-V_charge_on_them_e": -0.65, "ωB97M-V_chemical_potential_less_that_with_no_outer_waters_kJ_per_mol": -29.5}, {"hydrogen_bonds_given_to_the_outer_waters": 0, "hydrogen_bonds_taken_from_them": 9, "ωB97M-V_charge_on_them_e": -0.65, "ωB97M-V_chemical_potential_less_that_with_no_outer_waters_kJ_per_mol": -34.2}, {"hydrogen_bonds_given_to_the_outer_waters": 0, "hydrogen_bonds_taken_from_them": 9, "ωB97M-V_charge_on_them_e": -0.63, "ωB97M-V_chemical_potential_less_that_with_no_outer_waters_kJ_per_mol": -34.3}]}, {"species": "[Co(C₃H₂O₄)₂(H₂O)₂]⁻", "spin": "singlet", "spins_tried": ["singlet", "quintet"], "coordination_number": 6, "shape": "octahedral", "opposite_each_other": ["H₂O and carboxyl O of C₃H₂O₄", "H₂O and carboxyl O of C₃H₂O₄", "carboxyl O of C₃H₂O₄ and carboxyl O of C₃H₂O₄"], "bonds_to_the_centre": [{"donor": "carboxyl O of C₃H₂O₄", "B3LYP-D4_lengths_Å": [1.869, 1.869, 1.889, 1.889], "ωB97M-V_bond_orders": [0.45, 0.45, 0.38, 0.38]}, {"donor": "H₂O", "B3LYP-D4_lengths_Å": [1.979, 1.979], "ωB97M-V_bond_orders": [0.27, 0.27]}], "ωB97M-V_charges_e": {"Co": 1.46, "C₃H₂O₄, on average": -1.4, "H₂O, on average": 0.17}, "most_positive_proton": {"on": "O", "ωB97M-V_charge_e": 0.442, "B3LYP-D4_bond_length_Å": 0.973}, "ωB97M-V_levels_eV": {"highest filled": -10.039, "lowest empty": -0.067}, "ωB97M-V_dipole_D": 15.15, "ωB97M-V_SMD_solvation_energy_kJ_per_mol": -364.7, "B3LYP-D4_zero_point_energy_kJ_per_mol": 426.5, "symmetry_number": 1.0, "searched": {"relaxations by the learned potential": 1176, "constitutions ranked by DFT": 127, "forms that DFT began to relax": 33}, "other_forms": [{"form": "[Co(C₃H₂O₄)₂(H₂O)₂]⁻", "spin": "quintet", "shape": "octahedral", "donors": {"carboxyl O of C₃H₂O₄": 4, "H₂O": 2}, "free_energy_above_it_with_no_outer_waters_kJ_per_mol": {"ωB97M-V": 53.8, "PBE0-D3(BJ)": 13.5, "r²SCAN-D4": 47.9, "LC-ωPBE-D3(BJ)": 53.3}}], "B3LYP-D4_harmonic_wavenumbers_cm⁻¹": "62i 22i 48 54 59 90 110 124 127 184 203 226 237 248 259 277 315 330 346 360 379 414 418 452 461 484 488 562 564 588 636 644 646 730 749 751 778 821 822 958 959 966 967 985 988 1175 1177 1302 1303 1340 1350 1379 1382 1403 1432 1563 1572 1630 1631 1644 1665 3062 3062 3161 3161 3715 3718 3792 3793", "B3LYP-D4_atoms_Å": "Co 0.000 0.000 0.000; O -0.109 0.014 -1.865; C -1.205 -0.094 -2.548; O -1.186 -0.055 -3.784; C -2.524 -0.240 -1.811; C -2.526 -1.149 -0.593; O -1.516 -1.107 0.214; O -3.492 -1.891 -0.377; H -2.799 0.767 -1.453; H -3.299 -0.566 -2.513; O 1.628 0.957 -0.053; C 1.768 2.162 -0.503; O 2.873 2.718 -0.521; C 0.546 2.884 -1.046; C -0.748 2.705 -0.273; O -1.051 1.533 0.190; O -1.512 3.664 -0.113; H 0.765 3.952 -1.146; H 0.367 2.482 -2.059; O 0.188 -0.030 1.970; O 1.078 -1.654 -0.142; H 1.112 -0.151 2.252; H -0.308 -0.771 2.359; H 0.750 -2.360 0.442; H 2.001 -1.497 0.122", "its_clusters_with_outer_waters": [{"hydrogen_bonds_given_to_the_outer_waters": 4, "hydrogen_bonds_taken_from_them": 9, "ωB97M-V_charge_on_them_e": -0.19, "B3LYP-D4_bonds_to_the_centre_Å": {"carboxyl O of C₃H₂O₄": [1.881, 1.883, 1.885, 1.891], "H₂O": [1.954, 1.96]}, "ωB97M-V_chemical_potential_less_that_with_no_outer_waters_kJ_per_mol": -35.2}], "the_first_cluster's_B3LYP-D4_atoms_Å": "Co 0.000 0.000 0.000; O -0.559 0.075 -1.799; C -1.785 0.013 -2.206; O -2.067 0.027 -3.412; C -2.905 -0.033 -1.186; C -2.680 -0.839 0.078; O -1.494 -1.037 0.520; O -3.676 -1.286 0.683; H -3.093 1.007 -0.866; H -3.823 -0.382 -1.673; O 1.553 0.981 -0.414; C 1.593 2.212 -0.762; O 2.691 2.785 -0.920; C 0.303 2.962 -1.025; C -0.839 2.711 -0.056; O -0.970 1.540 0.475; O -1.642 3.620 0.193; H 0.498 4.038 -1.082; H -0.053 2.638 -2.018; O 0.713 -0.101 1.823; O 0.994 -1.626 -0.428; H 1.664 -0.375 1.743; H 0.267 -0.810 2.374; H 0.622 -2.405 0.088; H 1.904 -1.507 -0.058; O 2.943 5.439 -1.655; H 3.897 5.569 -1.758; H 2.847 4.492 -1.399; O -2.983 -1.107 3.398; H -3.296 -1.320 2.490; H -2.770 -0.143 3.334; O -0.464 -2.012 3.243; H -1.415 -1.728 3.366; H -0.113 -2.190 4.129; O 0.488 2.193 3.552; H -0.489 2.160 3.555; H 0.713 1.465 2.940; O 1.735 0.053 -3.463; H 0.968 0.073 -2.851; H 2.277 -0.685 -3.147; O -5.537 0.835 0.856; H -4.970 0.035 0.812; H -6.149 0.665 1.588; O 3.179 -0.959 1.088; H 3.768 -0.236 0.743; H 3.745 -1.570 1.581; O 4.668 1.109 0.114; H 5.257 0.838 -0.606; H 4.008 1.711 -0.309; O -2.222 1.505 2.980; H -1.781 1.390 2.110; H -2.960 2.115 2.749; O -4.045 3.105 1.617; H -4.534 2.330 1.259; H -3.269 3.238 1.029; O 0.058 -3.620 1.056; H 0.748 -4.264 1.278; H -0.139 -3.147 1.900; O -0.202 -0.292 -5.475; H -0.894 -0.174 -4.787; H 0.620 -0.234 -4.946"}], "notes_on_the_results": {"doubts": ["[Co(C₃H₂O₄)(H₂O)₄]⁺: In a cluster with outer waters: It has an imaginary wavenumber of 112i cm⁻¹, which was counted as real, so it may not be a minimum."]}, "run_times": ["a search by a learned potential (OrbMol-v2, with a cheap continuum), with single points and forces by B3LYP-D4 in C-PCM water in PySCF, 4 runs (25 to 31 atoms): 629 to 3,647 s each on 16 vCPUs (AMD EPYC, Intel Xeon).", "relaxation of the likeliest forms by B3LYP-D4 in C-PCM water, in PySCF, 3 runs (22 to 25 atoms): 181 to 1,548 s each on 8 vCPUs (AMD EPYC).", "a search by a learned potential (OrbMol-v2, with a cheap continuum and a closed-shell stand-in for the centre), with single points and forces by B3LYP-D4 in C-PCM water in PySCF, 3 runs (25 to 31 atoms): 1,172 to 2,886 s each on 16 vCPUs (AMD EPYC).", "relaxation of the likeliest forms by B3LYP-D4 in C-PCM water, in PySCF, 5 runs (25 to 31 atoms): 830 to 5,412 s each on 16 vCPUs (AMD EPYC).", "a search by a learned potential (OrbMol-v2, with a cheap continuum), with single points by B3LYP-D4 in C-PCM water in PySCF, 2 runs (3 to 9 atoms): 18 to 68 s each on 8 vCPUs (AMD EPYC).", "relaxation of the likeliest forms by B3LYP-D4 in C-PCM water, in PySCF, 2 runs (3 to 9 atoms): 17 to 71 s each on 4 vCPUs (AMD EPYC).", "vibrations by B3LYP-D4 in C-PCM water, in PySCF, 2 runs (3 to 9 atoms): 5 to 139 s each on 4 vCPUs (AMD EPYC).", "def2-TZVPD single points in PySCF, in four functionals in SMD water, and in ωB97M-V also in C-PCM and a vacuum, 8 runs (3 to 22 atoms): 11 to 1,644 s each on 4 vCPUs (AMD EPYC, Intel Xeon).", "def2-TZVPD single points in PySCF, in four functionals in SMD water, and in ωB97M-V also in C-PCM and a vacuum, 10 runs (22 to 28 atoms): 1,067 to 2,243 s each on 8 vCPUs (AMD EPYC, Intel Xeon).", "vibrations by B3LYP-D4 in C-PCM water, in PySCF, 3 runs (22 to 25 atoms): 611 to 1,682 s each on 16 vCPUs (AMD EPYC, Intel Xeon).", "a search of outer waters by a learned potential (OrbMol-v2, with a cheap continuum), 5 runs (45 to 61 atoms): 831 to 1,135 s each on 32 vCPUs (AMD EPYC, Intel Xeon).", "relaxation with outer waters by B3LYP-D4 in C-PCM water, in PySCF, 4 runs (45 to 58 atoms): 764 to 1,301 s each on 16 vCPUs (AMD EPYC, Intel Xeon).", "vibrations with outer waters by B3LYP-D4 in C-PCM water, in PySCF, 10 runs (45 to 61 atoms): 1,426 to 4,006 s each on 32 vCPUs (AMD EPYC, Intel Xeon).", "def2-TZVPD single points in PySCF, in three functionals in SMD water, 2 runs (58 to 61 atoms): 1,445 to 3,022 s each on 32 vCPUs (AMD EPYC).", "def2-TZVPD single points in PySCF, in three functionals in SMD water, 3 runs (45 atoms): 601 to 664 s each on 16 vCPUs (AMD EPYC).", "vibrations by B3LYP-D4 in C-PCM water, in PySCF (25 atoms): 1,026 s on 32 vCPUs (AMD EPYC).", "relaxation with outer waters by B3LYP-D4 in C-PCM water, in PySCF, 2 runs (61 atoms): 1,938 to 2,738 s each on 32 vCPUs (AMD EPYC).", "a search of outer waters by a learned potential (OrbMol-v2, with a cheap continuum), with a closed-shell stand-in for the centre (61 atoms): 1,210 s on 32 vCPUs (Intel Xeon)."]}